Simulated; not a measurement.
{"formula": "CuSbAsO6", "space_group": "C2/c", "property": "Bader charges", "method": {"name": "r²SCAN+U (U = 3 eV on Cu), with Bader's analysis of the density", "program": "our DFT code", "known_error": "In our tests on over 100 crystals, our DFT code's and VASP's mean charges of an element differed by 0.01 e in the median, and by about 0.3 e at most, in perchlorates, where our DFT code's match a calculation with all the electrons."}, "notes": ["A Bader charge is not an oxidation state: in a salt it's usually smaller, and in an alloy it also counts how the atoms share the space.", "Our own script averages the atoms' charges, and gives any maximum of the density on a bond between two like atoms of a non-metal or metalloid to those atoms.", "The values leave out spin–orbit coupling.", "The remaining notes are on the crystal's structure and ground state.", "In our tests on ten oxides and oxychlorides of divalent Cu, the gap in r²SCAN with a U missed measured ones by 0.4 eV on average, and was from 1.0 too narrow to 0.4 too wide.", "r²SCAN+U can choose the wrong magnetic order, or give one to a crystal that really has none.", "With a U, an order of the d orbitals can distort a crystal far more than it really does."], "values": {"mean_charges_e": {"Cu": 1.36, "Sb": 3.07, "As": 2.86, "O": -1.21}, "mean_basin_volumes_Å3": {"Cu": 9.9, "Sb": 9.0, "As": 5.8, "O": 12.1}}, "structure": {"cell": {"a": 4.933, "b": 8.784, "c": 8.988, "beta": 90.25}, "sites": [["Cu", "4a", 0, 0, 0], ["Sb", "4e", 0, 0.3076, 0.25], ["As", "4e", 0, 0.6381, 0.25], ["O", "8f", 0.1469, 0.485, 0.3634], ["O", "8f", 0.1651, 0.2172, 0.8623], ["O", "8f", 0.1899, 0.1475, 0.3697]], "relaxed_in": "r²SCAN+U (U = 3 eV on Cu)", "starting_structure": "a calculated one from the Alexandria database"}, "ground_state": {"method": "r²SCAN+U", "program": "our DFT code", "energy_above_hull_meV_per_atom": 58, "magnetic_order": "antiferromagnetic"}, "notes_on_the_results": {"notes": ["The remaining notes are on the crystal's structure and ground state.", "The crystal's relaxation began in space group P-31c with 18 atoms in the primitive cell, and didn't keep that symmetry."]}, "run_times": {"this_property": ["Our DFT code, r²SCAN+U single point with Bader charges (36 atoms, 90 k-points, spin-polarised): 57 s on 16 vCPUs (AMD EPYC)."]}}